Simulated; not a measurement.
{"title": "Selective deposition: the packing of a layer of aniline on bare C54-TiSi₂(001)", "series": [{"series": "Selective deposition: a layer of aniline on each surface", "what_changes": "the surface"}, {"series": "Selective deposition: a layer of each inhibitor on bare C54-TiSi₂(001)", "what_changes": "the inhibitor"}], "layer": "a layer of C₆H₆N and H from aniline, held by N–Ti bonds", "equation": "aniline → C₆H₆N* + H*", "notation": "A star marks what is bound to the surface. The bonds to the face that are named or listed are only those of each molecule's largest fragment.", "method": {"slab": "The slab was cut from the bulk crystal, with 4 atomic layers. The lowest 2 are held at the bulk's places. For this record DFT relaxed all but the 48 held atoms of the slab's 96 (Ti₃₂Si₆₄), in a periodic cell of 12.55 by 12.62 Å at 98° (1.57 nm²) that is 25 Å high.", "dft": "Plane-wave PAW DFT, with a cutoff of 510 eV (around which the plane waves fade out), a 2×2 mesh of k-points shifted from Γ by 0.5 and 0.5 of a step, Gaussian smearing of 0.2 eV and a dipole correction. Each gas is one molecule in a box, at the same cutoff. Structures were converged on r²SCAN+rVV10's own forces, nearly always to 0.04 eV/Å, and to 0.1 unless a doubt says otherwise, by our optimiser, in which a learned potential only chooses the next point. Each energy is then a single point with a search for lower electronic states, magnetic ones included. The values in optB88-vdW, rev-vdW-DF2 and RPBE are such single points on r²SCAN+rVV10's structures, and not those methods' own minima or saddles. RPBE has no dispersion term, so can put a state that dispersion binds, as it does a large adsorbed molecule, far too high.", "form": "Its form is the product of a first reaction on the clean face: scission of its N–H bond. Our rule on r²SCAN+rVV10's rates picked it as the likeliest to last, of the forms that were calculated.", "search": "Molecules were added one at a time, from 789 starts in all, which the potential PET-MAD (PET-MAD-S 1.6, learned from r²SCAN without spin), with D3(BJ) added, relaxed and ranked. The molecules could change their sites, and evenly spaced starts were tried too. The best were also annealed from 450 K with a second learned potential. At each listed coverage DFT took a few steps from the best few of each search, and relaxed the lowest. A lower packing may exist.", "lower_forms": "In r²SCAN+rVV10, the search for a precursor's reactions on this layer found the cell with 6 molecules 0.13 eV lower and the layer with a hole 0.13 eV lower. DFT relaxed each such form, in which molecules or protons have moved. The energies below are the lowest forms', but the structures, their other properties and the run times are the first search's. RPBE wasn't run on all those forms, so some energies lack it."}, "known_errors": ["This method's transition states missed our check against measurements: r²SCAN+rVV10 put 18 of 19, mostly of small molecules on silicon and metals, lower against the gas than experiments do, and was off by 0.38 eV on average (76% of their mean size, or 3.7 decades in a rate at 250 °C), and rev-vdW-DF2 by 0.30 eV (59%). A second check judged r²SCAN+rVV10's mean errors by pass marks that we fixed beforehand. Its measurements are mostly of small molecules, and its desorptions mostly of weakly bound ones, near 200 K. The 55 free-energy barriers to desorption from metals were 22% off, mostly too high, which passes, but is no better than guessing one value for all (rev-vdW-DF2 was 30% off, mostly too low, and misses). Without Au and Ag r²SCAN+rVV10's error is 32%, which would miss. The 31 on bare oxides and graphite were 18% off, which passes (rev-vdW-DF2 was 29% off, and misses). The 20 prefactors of desorption were 1.5 decades off, mostly too high, which only just passes, but is no better than guessing one value for all. The 16 free-energy barriers to a first reaction on metals were 26% off, mostly too low, which misses (rev-vdW-DF2 was 26% off, mostly too low, and misses). The 14 free-energy barriers to a layer's decomposition on metals were 51% off, mostly too high, which misses, and is no better than guessing one value for all (rev-vdW-DF2 was 50% off, and misses). The worst was four times too high, in a perfect layer that left its fragments no free site, and 3 more layers gave no value. The 10 chances that a precursor reacts at a collision were 4.2 decades off, too high in 8, which misses, and is no better than guessing one value for all (rev-vdW-DF2 was 4.0 decades off, too high in 8, and misses). About half of those references are our estimates from the dose that saturates a face, whereas the calculation is for its best site. The 12 chances that H₂ or CH₄ reacts at a collision with a metal were 1.6 decades off, too high in 12, which passes (rev-vdW-DF2 was 1.0 decades off, too high in 10, and passes). The 43 full layers' densities were 27% off, which misses. On metals the outcome was right for 42 of 43 molecules that react on heating, and 18 of 27 that leave whole, which misses. Another 5 of its slowest cases hadn't ended. No rate was checked for a precursor of Mo, Ru or Hf, on a native oxide, or for any precursor on a layer.", "Of 30 random early layers that were searched again, twice as hard and from another seed, 28 (nine on conductors) were compared in r²SCAN+rVV10, as the other two had since been given another form. The full layer's count changed in 10 (36%), by one molecule in seven and by two in three, so its density is rough. At the same coverage the mean energy of adding moved by 0.05 eV on average (4% of its mean size), either way. The first molecule's moved by over 0.1 eV in five, and by 0.69 eV (32%) at most.", "This four-layer slab takes a slight (2×1) distortion, which is calculated and not a measured one.", "Every molecule takes one form, that of the first on the clean face, and counts only if it lies about as close to the face as that. Later reactions, such as further bonds to the face or cross-links, are left out, as are the barriers to adding each molecule. The cell holds a whole number of molecules, so the density comes in steps of 0.64 per nm². A real layer has disorder and gaps that so small a cell can't show.", "Energies are electronic ones, extrapolated to no smearing, with no zero-point, thermal or entropy terms and no spin–orbit coupling. They hold for this slab and coverage, and the slab's size wasn't varied for this case.", "These are calculated steps on ideal slabs, and no forecast of whether or where a film grows, even where the methods agree. A rule that we built on such steps called 22 of 50 published cases of selective deposition rightly (44%), where always saying “no selectivity” gets 25.", "The TiSi₂(001) slab isn't in its lowest form. The values here count from the slab as it was prepared, unless they say otherwise. We didn't test whether a state has taken a lower form."], "coverages": {"about": "An energy of adding is the equation's, for each molecule that was added since the row before, and is negative where that is favourable. Heights are those of each molecule's top atom above the clean face's four highest heavy atoms. The hidden share and the widest opening (a circle's diameter) are of the molecules' van der Waals spheres, seen from straight above. The spacing is the mean distance to the nearest molecule's foot. Charges are Bader's, for each molecule's largest fragment. All but the energies are r²SCAN+rVV10's.", "in_order": [{"molecules": 0, "per_nm2": 0.0, "dipole_e_Å": 0.05, "work_function_eV": 3.83}, {"molecules": 1, "per_nm2": 0.6, "energy_of_adding_eV": {"r²SCAN+rVV10": -1.68, "rev-vdW-DF2": -1.62, "optB88-vdW": -1.7, "RPBE": -0.23}, "bonds_to_the_face": {"N–Ti": {"for_each_molecule": 1.0, "mean_Å": 2.04}}, "heights_Å": [3.7], "spacing_Å": 12.5, "hidden_share": 0.27, "widest_opening_Å": 9.0, "charge_e": -0.61, "dipole_e_Å": 0.15, "work_function_eV": 3.71}, {"molecules": 2, "per_nm2": 1.3, "bonds_to_the_face": {"N–Ti": {"for_each_molecule": 1.0, "mean_Å": 2.04}, "C–Ti": {"for_each_molecule": 1.0, "mean_Å": 2.65}}, "heights_Å": [3.7, 3.7], "spacing_Å": 4.9, "hidden_share": 0.54, "widest_opening_Å": 5.2, "charge_e": -0.64, "dipole_e_Å": 0.21, "work_function_eV": 3.64}, {"molecules": 3, "per_nm2": 1.9, "bonds_to_the_face": {"N–Ti": {"for_each_molecule": 1.0, "mean_Å": 2.01}, "C–Ti": {"for_each_molecule": 0.3, "mean_Å": 2.65}}, "heights_Å": [3.7, 3.7, 6.3], "spacing_Å": 5.0, "hidden_share": 0.71, "widest_opening_Å": 2.9, "charge_e": -0.61, "dipole_e_Å": 0.12, "work_function_eV": 3.74}, {"molecules": 4, "per_nm2": 2.6, "bonds_to_the_face": {"N–Ti": {"for_each_molecule": 1.0, "mean_Å": 1.98}, "C–Ti": {"for_each_molecule": 0.2, "mean_Å": 2.52}}, "heights_Å": [3.8, 5.9, 6.5, 6.7], "spacing_Å": 4.4, "hidden_share": 0.73, "widest_opening_Å": 2.8, "charge_e": -0.54, "dipole_e_Å": 0.01, "work_function_eV": 3.88}, {"molecules": 5, "per_nm2": 3.2, "bonds_to_the_face": {"N–Ti": {"for_each_molecule": 1.0, "mean_Å": 1.99}}, "heights_Å": [3.8, 6.2, 6.4, 6.7, 6.8], "spacing_Å": 4.5, "hidden_share": 0.87, "widest_opening_Å": 1.9, "charge_e": -0.53, "dipole_e_Å": 0.02, "work_function_eV": 3.85}, {"molecules": 6, "per_nm2": 3.8, "bonds_to_the_face": {"N–Ti": {"for_each_molecule": 1.0, "mean_Å": 1.96}}, "heights_Å": [6.6, 6.7, 6.7, 6.7, 6.7, 6.8], "spacing_Å": 4.4, "hidden_share": 0.93, "widest_opening_Å": 1.4, "charge_e": -0.48, "dipole_e_Å": -0.06, "work_function_eV": 3.95}, {"molecules": 7, "per_nm2": 4.5, "is": "the full layer", "bonds_to_the_face": {"N–Ti": {"for_each_molecule": 1.0, "mean_Å": 1.97}}, "heights_Å": [6.6, 6.6, 6.7, 6.7, 6.8, 6.8, 6.9], "spacing_Å": 4.4, "hidden_share": 0.98, "widest_opening_Å": 0.5, "charge_e": -0.48, "dipole_e_Å": -0.02, "work_function_eV": 3.91}, {"molecules": 8, "per_nm2": 5.1, "is": "one more than the full layer", "bonds_to_the_face": {"N–Ti": {"for_each_molecule": 1.0, "mean_Å": 1.99}}, "heights_Å": [6.8, 6.9, 6.9, 7.0, 7.0, 7.0, 7.0, 7.0], "spacing_Å": 3.9, "hidden_share": 0.99, "widest_opening_Å": 0.2, "charge_e": -0.47, "dipole_e_Å": -0.02, "work_function_eV": 3.89}]}, "full_layer": {"criterion": "By our own criterion the layer is full once further molecules would each gain over 1.0 eV less than the first, on average. That is, roughly and within bounds of our own, how much more weakly a molecule could bind and still be taken up and stay at 200 °C.", "molecules": 7, "per_nm2": 4.5, "count_by_each_method_among_the_listed_coverages": {"r²SCAN+rVV10": 7, "rev-vdW-DF2": 7, "optB88-vdW": 8}}, "values": [{"quantity": "the energy of adding the first molecule", "eV": {"r²SCAN+rVV10": -1.68, "rev-vdW-DF2": -1.62, "optB88-vdW": -1.7, "RPBE": -0.23}, "agreement": "The slab's 3 methods with dispersion agree on the sign, and span 0.08 eV, or 5% of r²SCAN+rVV10's value. RPBE, without dispersion, has the same sign as r²SCAN+rVV10."}, {"quantity": "the mean energy of adding a molecule, up to the full layer", "eV": {"r²SCAN+rVV10": -1.41, "rev-vdW-DF2": -1.33, "optB88-vdW": -1.52, "RPBE": 0.02}, "agreement": "The slab's 3 methods with dispersion agree on the sign, and span 0.19 eV, or 13% of r²SCAN+rVV10's value."}], "notes": ["On a 3×3 mesh of k-points, r²SCAN+rVV10 moves the first molecule's energy by +0.00 eV (0%).", "On a 3×3 mesh of k-points, r²SCAN+rVV10 moves the full layer's mean energy by +0.00 eV (0%).", "optB88-vdW's values are less sure, since the program warned of the cell with 8 molecules (density in vacuum).", "rev-vdW-DF2's values are less sure, since the program warned of the cell with 8 molecules (density in vacuum)."], "structure": {"about": "The full layer as r²SCAN+rVV10 relaxed it, in Å, without the hydrogens on carbon. The vacuum lies along +z.", "cell_in_the_plane": [[12.55, 0.0], [-1.76, 12.49]], "molecules": ["N 5.70 8.44 14.61; C 5.48 7.72 15.77; C 4.94 6.42 15.74; C 4.76 5.69 16.91; C 5.11 6.23 18.14; C 5.63 7.52 18.19; C 5.82 8.26 17.03; H 6.02 9.38 14.88; H 11.82 0.95 13.57", "N 2.55 11.66 14.49; C 2.26 11.00 15.67; C 0.98 10.49 15.92; C 0.65 10.00 17.18; C 1.61 9.97 18.19; C 2.90 10.41 17.93; C 3.23 10.92 16.68; H 3.34 12.29 14.66; H -1.04 11.50 13.52", "N 8.93 5.50 14.50; C 9.05 4.78 15.68; C 9.96 3.72 15.80; C 10.09 3.05 17.00; C 9.33 3.40 18.11; C 8.41 4.44 17.99; C 8.27 5.12 16.80; H 8.32 6.30 14.68; H 6.06 4.89 13.62", "N 0.77 2.76 14.52; C 1.35 2.53 15.75; C 2.23 1.45 15.97; C 2.78 1.24 17.22; C 2.49 2.10 18.28; C 1.63 3.17 18.07; C 1.07 3.39 16.83; H 0.22 3.62 14.61; H 3.35 4.04 13.66", "N 1.47 7.15 14.59; C 0.83 6.99 15.81; C 1.58 6.90 16.99; C 0.97 6.70 18.22; C -0.41 6.59 18.30; C -1.17 6.72 17.14; C -0.57 6.91 15.91; H 2.46 7.33 14.78; H -0.61 5.21 13.97", "N 9.99 9.88 14.49; C 9.87 10.44 15.74; C 10.33 11.73 16.04; C 10.27 12.22 17.34; C 9.72 11.46 18.37; C 9.23 10.19 18.08; C 9.29 9.69 16.79; H 9.67 8.91 14.55; H 5.56 11.66 13.53", "N 8.77 0.74 14.57; C 8.03 0.82 15.74; C 6.92 1.67 15.85; C 6.22 1.77 17.04; C 6.60 1.02 18.15; C 7.70 0.17 18.05; C 8.41 0.07 16.87; H 9.66 0.29 14.78; H 7.35 10.35 13.80"], "atoms_of_the_face_that_they_are_bonded_to": "Ti 0.44 2.30 12.63; Ti 2.27 11.69 12.56; Ti 9.33 5.45 12.57; Ti 5.78 8.45 12.64; Ti 4.89 3.86 12.44; Ti 8.44 0.79 12.62; Ti 1.41 7.07 12.64; Ti 10.47 10.15 12.58; Si 4.83 11.07 12.31; Si -0.34 4.92 12.51; Si 11.12 0.25 12.35; Si -0.35 12.26 12.33; Si 6.54 5.93 12.42; Si 2.29 4.55 12.47; Si 7.87 10.75 12.45"}, "run_times": ["search for a layer's packing with the learned potential PET-MAD and D3(BJ), 9 runs (110 to 222 atoms): 194 to 1,160 s each on 32 vCPUs (AMD EPYC, Intel Xeon).", "r²SCAN+rVV10 relaxation, with the learned potential PET-MAD choosing the steps, 3 runs (96 to 180 atoms): 38 to 357 s each on 16 vCPUs (AMD EPYC).", "r²SCAN+rVV10 single point, with a search for lower electronic states, 14 runs (96 to 208 atoms): 461 to 5,918 s each on 16 vCPUs (AMD EPYC, Intel Xeon).", "anneals by molecular dynamics, and relaxations with a learned potential, and not DFT, 8 runs (110 to 208 atoms): 61 to 188 s each on one shared H100.", "r²SCAN+rVV10 start of a relaxation, with the learned potential PET-MAD choosing the steps, 40 runs (110 to 208 atoms): 83 to 1,337 s each on 16 vCPUs (AMD EPYC, Intel Xeon).", "r²SCAN+rVV10 relaxation of a molecule in the DFT code, with the learned potential PET-MAD choosing the steps (14 atoms): 44 s on 8 vCPUs (AMD EPYC).", "r²SCAN+rVV10 single point of a molecule in the DFT code, with a search for lower electronic states (14 atoms): 64 s on 8 vCPUs (AMD EPYC).", "search for a layer's weakest molecule with the learned potential PET-MAD and D3(BJ) (194 atoms): 167 s on 16 vCPUs (AMD EPYC).", "rev-vdW-DF2 single point, with a search for lower electronic states, 9 runs (96 to 208 atoms): 204 to 1,126 s each on 16 vCPUs (AMD EPYC, Intel Xeon).", "optB88-vdW single point, with a search for lower electronic states, 9 runs (96 to 208 atoms): 191 to 854 s each on 16 vCPUs (AMD EPYC, Intel Xeon).", "RPBE single point, with a search for lower electronic states, 9 runs (96 to 208 atoms): 208 to 730 s each on 16 vCPUs (AMD EPYC, Intel Xeon).", "rev-vdW-DF2 single point of a molecule in the DFT code, with a search for lower electronic states (14 atoms): 30 s on 8 vCPUs (AMD EPYC).", "optB88-vdW single point of a molecule in the DFT code, with a search for lower electronic states (14 atoms): 28 s on 8 vCPUs (AMD EPYC).", "RPBE single point of a molecule in the DFT code, with a search for lower electronic states (14 atoms): 15 s on 8 vCPUs (AMD EPYC)."]}